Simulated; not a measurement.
{"formula": "YMnAl2", "space_group": "Cmcm", "property": "orbital make-up of the electronic states", "method": {"name": "r²SCAN, with Löwdin's projections of the states", "program": "our DFT code", "known_error": "In our tests on 61 crystals, our DFT code and VASP agreed within 0.05 eV on a centre and 1 point on a share nine times in ten, but another choice of orbitals often changes a share by 10 to 60% of itself, and typically moves a centre by 0.1 eV, or by 0.3 for an early metal's d and 0.7 for a metal's p."}, "notes": ["Our DFT code projects the states on free atoms' orbitals, made orthogonal by Löwdin's method, and our own script averages over energy, so counts and shares are approximate.", "A shell's centre is the mean energy of the middle 80% of its filled states, over all its element's atoms, and its marks are the means around their 10% and 90% points. Its count includes its share of the bonds, so a formally empty shell has one too.", "Energies are from the Fermi level, and states are counted down to −12 eV, or −17 for Y 4d and Al 3p. A shell may have gaps between its marks, so its centre is a mean and needn't be a level. Weight in a distant band can pull a mark far out, and the centre too.", "Densities of states are of both spins, and are converged to about 5%, except beside narrow peaks and in dips. Those at the Fermi level are averaged over about 0.1 eV, so beside a steep edge they take in its tail.", "The rest of the states lies in shells that aren't named, such as most elements' outer s, or in no orbital, as between the atoms. Most metals' empty p shells aren't projected on, so their neighbours' counts and shares take in part of that weight.", "The d shell of Y is wide enough to take in part of the neighbours' states, so its weight in the filled states and at the Fermi level can be too high.", "The remaining notes are on the crystal's structure and ground state.", "r²SCAN can give a metal moments that are too large, or that the real one lacks, and can choose the wrong order."], "values": {"filled_shells": {"Y 4d": {"electrons_per_atom": 2.2, "centre_eV": -1.89, "lower_mark_eV": -5.3, "upper_mark_eV": -0.3}, "Mn 3d": {"electrons_per_atom": 5.6, "centre_eV": -2.85, "lower_mark_eV": -3.9, "upper_mark_eV": -0.9}, "Al 3p": {"electrons_per_atom": 2.4, "centre_eV": -2.45, "lower_mark_eV": -5.8, "upper_mark_eV": -0.5}}, "states_at_the_fermi_level_per_eV_per_atom": 0.52, "mean_states_per_eV_per_atom_in_ranges_from_the_fermi_level": {"−1.5 to 0 eV": 0.7, "−0.3 to 0 eV": 0.61, "0 to 0.3 eV": 0.43, "0 to 1.5 eV": 0.58}, "shares_at_the_fermi_level_percent": {"Mn 3d": 33, "Y 4d": 32, "Al 3p": 26, "the rest": 9}, "states_at_the_fermi_level_per_eV_per_atom_of_its_element": {"Y 4d": 0.66, "Mn 3d": 0.67, "Al 3p": 0.27}}, "structure": {"cell": {"a": 4.357, "b": 10.493, "c": 6.77}, "sites": [["Y", "4c", 0, 0.0746, 0.25], ["Mn", "4c", 0, 0.7918, 0.25], ["Al", "8f", 0, 0.3657, 0.0568]], "relaxed_in": "r²SCAN", "starting_structure": "a calculated one from the Alexandria database"}, "ground_state": {"method": "r²SCAN", "program": "our DFT code", "energy_above_hull_meV_per_atom": 49, "magnetic_order": "ferromagnetic"}, "notes_on_the_results": {"notes": ["Within 1.5 eV of the Fermi level the density of states, per eV and atom and averaged over about 0.1 eV, is highest (1.15) at +1.25 eV. Within 1.5 eV of the Fermi level it is lowest (0.26) at +0.45 eV."]}, "run_times": {"this_property": ["Our DFT code, r²SCAN single point with density of states (8 atoms, 486 k-points, 2,560-point k-mesh for the density of states, spin-polarised): 34 s on 16 vCPUs (AMD EPYC)."]}}